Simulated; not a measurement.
{"formula": "WCo3", "space_group": "P-6m2", "property": "dilute substitutional solute", "of": {"solute": "Zr"}, "method": {"name": "r²SCAN supercell, relaxed in a fixed cell and corrected for its strain", "program": "dft", "known_error": "In pure non-magnetic metals, plain r²SCAN missed 22 measured heats of solution by 0.13 eV on average and up to 0.5, 32 changes of volume by 0.6 Å³ and up to 3.8, with transition metals' the worst, and 18 bindings with a vacancy by 0.07 eV and up to 0.2, and all three heats at saturation were 0.3 to 0.7 eV too high; no compound was checked; no magnet was checked in this functional."}, "notes": ["One atom of Zr took the place of one of Co or W in an antiferromagnetic supercell of 104 atoms that repeats every 9.5 Å, and the atoms were relaxed in the fixed cell. Each of three unlike sites was calculated.", "No site between the atoms was calculated. Each relaxation kept its starting symmetry, so a lower form with less would have been missed. Zero-point motion and the entropy of vibrations are left out.", "An element's sites are numbered in the order in which the structure lists them.", "The values leave out spin–orbit coupling.", "The remaining notes are on the crystal's structure and ground state.", "r²SCAN can give a metal moments that are too large, or that the real one lacks, and can choose the wrong order."], "values": {"heat_of_solution_from_its_element_eV": null, "heat_of_solution_at_saturation_eV": null, "change_of_volume_Å3_per_solute_atom": null}, "structure": {"cell": {"a": 2.624, "c": 8.227}, "sites": [["W", "1a", 0, 0, 0], ["Co", "1b", 0, 0, 0.5], ["Co", "2h", "1/3", "2/3", 0.2674]], "relaxed_in": "r²SCAN", "starting_structure": "an ordered model of a disordered alloy, made by putting other elements into a structure from the Materials Project or the Crystallography Open Database and relaxing it with the learned potential PET-OMat"}, "ground_state": {"method": "r²SCAN", "program": "dft", "energy_above_hull_meV_per_atom": 305, "magnetic_order": "antiferromagnetic"}, "notes_on_the_results": {"notes": ["With the Zr on Co1, a check fails. The crystal itself has a lower form, into which the defect lets it relax. With the atom put back, the supercell of 104 atoms relaxes to 4 meV per atom under the crystal, or 0.45 eV in all. There W has moved furthest, by 1.16 Å, and to within 0.1 Å the space group is P1. In a metal, so small a gain may come from the sampling of k-points. So the numbers below are only as calculated, and none counts as a value.", "Its heat of solution on Co1 is −2.21 eV, counted from ω-Zr (space group P6/mmm, lower in r²SCAN than its usual form), so dissolving it gives off heat. That is for the growth of the host that favours the solute most, with a chemical potential, counted from the element at 0 K, of 0.00 eV for Co, in equilibrium with elemental W. It would be −0.59 eV on Co2 and 0.54 eV on W, in the growth that favours each. At saturation the heat on Co1 is −1.26 eV, with chemical potentials, counted from the elements at 0 K, of −0.94 eV for Zr and 0.00 eV for Co, in equilibrium with elemental W and solid Zr₆Co₂₃ from the Materials Project. With little or no cost even then, it may dissolve far beyond the dilute limit, or form a compound that isn't listed. The host lies 305 meV per atom above its competing phases, which set the chemical potentials. Its own atoms' are on average that much higher, and one element's may be several times that, which would shift the heats.", "Relaxing moves the nearest atoms: 12 Co by 0.21 to 0.53 Å outwards. By the cell's stress and the host's bulk modulus, each atom of Zr would swell the crystal by 9.9 Å³, or 80% of a mean atom's volume. For the fixed cell's strain, 0.03 eV has been taken off its energy there. For so large a misfit, larger cells changed the heats by up to 0.2 eV in our tests. The Zr has a moment of 0.22 μB. A real solute's may fluctuate or be screened, which this calculation can't show, and its size and heat depend on it. The cell has a net moment of 0.22 μB, along the solute's.", "The remaining notes are on the crystal's structure and ground state.", "Another structure of this formula, a measured one (COD 1524836) in space group P6_3/mmc, lies 217 meV per atom below the crystal."]}, "run_times": {"this_property": ["Choice of a supercell: 2 s on 16 vCPUs (Intel Xeon).", "r²SCAN single point, 9 runs (spin-polarised): from 80 s (8 atoms, 1,404 k-points) to 7.9 min (104 atoms, 18 k-points) on 16 vCPUs (AMD EPYC), summing to 47 min.", "r²SCAN single point, 4 runs (104 atoms, 108 k-points, spin-polarised): 30 to 79 min each on 32 vCPUs (Intel Xeon), summing to 3.2 h.", "r²SCAN relaxation in a fixed cell, 6 runs (104 atoms, 18 k-points, spin-polarised): from 8.6 min (6 steps) to 61 min (23 steps) on 16 vCPUs (AMD EPYC), summing to 2.5 h.", "Together these used 155 vCPU-hours.", "Its runs, timed or not, include those on the perfect crystal, but not any shared ones behind its elements' energies and its competing phases."]}}